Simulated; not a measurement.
{"material": "amorphous Sn₇₃Hf₂₇ oxide", "family": "amorphous oxide semiconductors", "design": {"base": "Sn", "second": "Hf", "second_percent": 27, "third": null, "third_percent": 0, "fourth": null, "fourth_percent": 0}, "nominal_atomic_percent": {"Hf": 9.0, "O": 66.67, "Sn": 24.33}, "method": "One cell of this glass, which learned potentials quenched from the melt and DFT then relaxed. One cell's values scatter about the glass's. Springs kept the hot anions from pairing. So fast a quench leaves more disorder than a real glass has, and the composition may really crystallise or unmix. VASP then calculated the cells in r²SCAN+rVV10 at one k-point, without spin. A cell counts as relaxed if no force is over 0.15 eV/Å. A learned potential proposes how the ions follow a strain or a field, and directions in which it slides are pinned. That can leave one cell's modulus a fifth too high. The moduli are Voigt's averages, an upper bound. Neighbours are counted within 1.32 times the cation's usual distance to its three nearest anions, and their means are over the cations. The mean bond length averages each kind of bond's median. The formation energy is from the elements' crystals and molecules, whose runs had their own cutoff and k-meshes, with no correction. The electrons' responses are plain r²SCAN's. ε∞ is from our DFT code, by perturbation theory on a 3×3×3 mesh, with the cells as VASP had relaxed them. The ions' part of κ is VASP's, with Born charges from a finite field at one k-point. The spectrum is VASP's, of independent electrons on a 3×3×3 mesh, with the empty bands raised by HSE06's shift. Tauc's line is fitted where α is 30,000 to 200,000 per cm, and no gap is given where it ends well below the cells' lowest transitions. The index is at 633 nm, from our DFT code's ε∞, with that spectrum's dispersion.", "check_against_measurements": {"summary": "Against measurements on dense films and bulk glasses of oxides and oxynitrides, this method's mean error, and its root-mean-square error in a change, were: density 1% low and 5% (45 cases); Young's modulus 18% low and 21% (29 cases); index 1% high and 3% (34 cases); dielectric constant κ 3% low and 37% (76 cases); Tauc gap 13% low and 23% (31 cases, and 1 with no value). Over amorphous materials of all sorts, they were 1% high and 2% for 50 bond lengths, and 1% high and 13% for 53 coordination numbers. No formation energy or thermal conductivity was compared. Those cases had ε∞ from VASP's finite field at one k-point, so the index and κ with our DFT code's ε∞ haven't been compared with measurements.", "properties": {"density": {"bar": "met", "least_change_taken_as_resolved": "12%"}, "Young's modulus": {"bar": "missed, with an error in a change of 21% (23% among films), against a bar of 11% and 64% for predicting no change", "least_change_taken_as_resolved": "26%"}, "refractive index": {"bar": "missed, with an error in a change of 4.1% among films, against a bar of 3.5% and 19% for predicting no change", "least_change_taken_as_resolved": "7%"}, "dielectric constant κ": {"bar": "missed, with an error in a change of 37% (45% among films), against a bar of 15% and 90% for predicting no change", "least_change_taken_as_resolved": "57%"}, "mean bond length": {"bar": "missed, with an error in a change of 2.7% among films, against a bar of 2% and 22% for predicting no change", "least_change_taken_as_resolved": "4%"}, "mean coordination number": {"bar": "missed, with an error in a change of 13% (15% among films), against a bar of 10% and 69% for predicting no change", "least_change_taken_as_resolved": "17%"}}}, "atoms_in_the_cell": {"Hf": 9, "O": 66, "Sn": 24}, "density_g_per_cm3": 7.22, "youngs_modulus_gpa": 152.355, "mean_coordination": 5.939, "mean_bond_length_angstrom": 2.083, "formation_energy_ev_per_atom": -2.277, "static_dielectric_constant": 14.331, "refractive_index": 2.095, "bulk_modulus_gpa": 141.013, "shear_modulus_gpa": 57.713, "electronic_dielectric_constant": 4.22, "hse06_gap_between_levels_at_gamma_ev": 2.694, "failures": [], "structure_from_the_learned_potential": {"cubic_cell_side_angstrom": 10.836, "positions_angstrom": {"Hf": [[8.347, 9.473, 3.453], [10.14, 7.731, 6.39], [8.989, 2.017, 10.215], [6.902, 3.95, 9.212], [10.518, 6.76, 1.609], [9.194, 4.898, 3.923], [1.933, 6.758, 4.137], [9.683, 4.539, 7.268], [1.593, 9.777, 7.739]], "O": [[0.792, 0.722, 8.477], [5.836, 7.919, 5.887], [6.534, 10.237, 7.803], [7.759, 0.712, 3.749], [8.696, 5.809, 2.078], [6.332, 3.053, 7.441], [4.958, 5.291, 5.624], [9.141, 10.744, 9.63], [5.451, 10.492, 10.592], [7.418, 5.35, 7.54], [2.24, 0.228, 6.354], [3.559, 9.684, 1.561], [0.458, 5.503, 0.084], [5.473, 5.334, 2.6], [8.177, 0.901, 6.557], [2.101, 6.141, 6.005], [3.609, 9.055, 7.302], [0.88, 10.432, 0.589], [2.687, 7.408, 10.113], [4.585, 0.96, 8.401], [0.113, 5.863, 3.34], [8.682, 3.538, 5.6], [3.347, 1.416, 0.605], [9.99, 10.723, 3.979], [5.674, 8.037, 9.202], [8.919, 3.225, 8.603], [2.433, 2.587, 9.213], [10.068, 6.22, 8.233], [0.522, 3.699, 7.261], [3.843, 7.698, 4.214], [8.857, 8.378, 4.963], [7.597, 3.541, 3.06], [1.448, 0.946, 2.951], [5.439, 0.259, 2.425], [7.356, 5.714, 4.637], [10.367, 9.785, 7.015], [6.491, 5.576, 10.525], [8.344, 8.14, 7.634], [4.091, 2.375, 3.304], [8.24, 3.704, 0.162], [5.685, 2.908, 1.341], [10.832, 8.103, 10.67], [2.917, 5.244, 3.526], [2.166, 5.216, 8.791], [1.013, 7.91, 7.754], [7.735, 9.671, 1.314], [6.439, 8.439, 3.238], [0.275, 1.51, 5.619], [5.316, 0.047, 5.352], [10.113, 3.02, 3.5], [1.843, 3.454, 1.631], [9.503, 1.045, 1.229], [9.799, 8.618, 2.195], [4.792, 5.885, 8.233], [3.534, 4.988, 0.449], [2.951, 10.183, 4.108], [3.256, 3.12, 6.553], [9.855, 5.845, 5.641], [5.051, 3.509, 9.678], [6.124, 2.445, 5.083], [1.526, 7.579, 2.116], [4.936, 7.564, 0.967], [0.299, 2.454, 10.746], [0.927, 8.541, 5.124], [2.692, 10.005, 9.551], [7.063, 1.797, 9.761]], "Sn": [[7.054, 4.668, 1.466], [1.791, 0.964, 10.193], [2.129, 8.753, 0.629], [6.011, 1.184, 6.801], [1.643, 2.115, 7.112], [9.659, 9.864, 0.569], [3.35, 5.032, 7.011], [1.018, 10.586, 4.682], [4.255, 9.276, 5.41], [5.634, 6.719, 4.134], [3.787, 4.084, 2.266], [0.24, 2.194, 1.997], [6.26, 1.956, 3.158], [4.601, 6.424, 10.236], [3.419, 0.6, 2.563], [9.219, 1.612, 4.902], [8.552, 10.159, 7.772], [5.711, 9.3, 1.428], [0.857, 6.701, 9.287], [6.638, 4.209, 5.828], [4.775, 9.815, 8.822], [5.134, 1.7, 10.393], [1.879, 4.062, 10.479], [6.523, 7.176, 7.587]]}}, "structure_relaxed_by_dft": {"cubic_cell_side_angstrom": 10.822, "positions_angstrom": {"Hf": [[8.338, 9.461, 3.459], [10.12, 7.71, 6.408], [8.976, 1.996, 10.194], [6.905, 3.955, 9.197], [10.495, 6.75, 1.602], [9.189, 4.9, 3.919], [1.92, 6.755, 4.131], [9.671, 4.53, 7.259], [1.587, 9.762, 7.703]], "O": [[0.782, 0.717, 8.459], [5.835, 7.907, 5.881], [6.523, 10.221, 7.788], [7.757, 0.719, 3.74], [8.685, 5.807, 2.07], [6.333, 3.057, 7.431], [4.951, 5.285, 5.604], [9.12, 10.715, 9.618], [5.439, 10.479, 10.574], [7.422, 5.346, 7.53], [2.252, 0.245, 6.334], [3.557, 9.673, 1.565], [0.457, 5.484, 0.094], [5.461, 5.325, 2.6], [8.166, 0.908, 6.548], [2.081, 6.147, 6.01], [3.601, 9.04, 7.275], [0.873, 10.401, 0.582], [2.681, 7.384, 10.107], [4.566, 0.96, 8.372], [0.111, 5.869, 3.337], [8.674, 3.539, 5.593], [3.335, 1.407, 0.603], [9.981, 10.707, 3.976], [5.67, 8.031, 9.193], [8.908, 3.224, 8.601], [2.446, 2.575, 9.203], [10.043, 6.209, 8.238], [0.532, 3.69, 7.276], [3.837, 7.682, 4.202], [8.855, 8.373, 4.965], [7.584, 3.546, 3.068], [1.434, 0.94, 2.935], [5.434, 0.255, 2.434], [7.358, 5.722, 4.634], [10.349, 9.783, 6.997], [6.497, 5.581, 10.511], [8.333, 8.128, 7.632], [4.081, 2.371, 3.313], [8.225, 3.681, 0.174], [5.68, 2.9, 1.346], [10.783, 8.078, 10.661], [2.9, 5.226, 3.534], [2.17, 5.208, 8.783], [0.997, 7.9, 7.768], [7.729, 9.646, 1.303], [6.426, 8.436, 3.239], [0.282, 1.523, 5.606], [5.327, 0.046, 5.34], [10.098, 3.028, 3.487], [1.839, 3.439, 1.627], [9.499, 1.033, 1.224], [9.79, 8.609, 2.209], [4.796, 5.878, 8.217], [3.529, 4.98, 0.458], [2.95, 10.171, 4.097], [3.259, 3.122, 6.528], [9.861, 5.84, 5.637], [5.049, 3.518, 9.669], [6.103, 2.449, 5.076], [1.525, 7.576, 2.12], [4.925, 7.558, 0.97], [0.292, 2.451, 10.716], [0.95, 8.547, 5.16], [2.68, 9.982, 9.526], [7.05, 1.787, 9.725]], "Sn": [[7.045, 4.662, 1.465], [1.78, 0.954, 10.176], [2.138, 8.737, 0.63], [6.0, 1.192, 6.792], [1.656, 2.113, 7.101], [9.65, 9.842, 0.572], [3.344, 5.034, 6.993], [1.022, 10.583, 4.676], [4.262, 9.264, 5.387], [5.629, 6.71, 4.125], [3.775, 4.075, 2.275], [0.233, 2.195, 1.988], [6.252, 1.953, 3.157], [4.597, 6.408, 10.227], [3.414, 0.604, 2.561], [9.213, 1.614, 4.899], [8.535, 10.15, 7.753], [5.706, 9.293, 1.426], [0.851, 6.683, 9.284], [6.633, 4.209, 5.813], [4.764, 9.802, 8.804], [5.117, 1.701, 10.368], [1.886, 4.052, 10.462], [6.515, 7.166, 7.581]]}}, "run_times": ["r²SCAN response to a field in our DFT code, 4 runs (99 to 102 atoms): 30 to 39 s each on one H100."]}